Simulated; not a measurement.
{"formula": "DyTiO3Cl", "space_group": "C2/m", "property": "lattice thermal conductivity", "of": {"temperature_K": 600}, "method": {"name": "the phonons' Boltzmann equation with three-phonon, four-phonon and isotope scattering, and wave-like tunnelling between branches, on forces from r²SCAN", "program": "Our DFT code, phono3py 4.13 and FourPhonon 1.3, with our own scripts for the force constants", "known_error": "In our test of r²SCAN near 300 K on 7 crystals with such strongly damped phonons, it was typically a factor of 1.4 from the measured value, and mostly too low."}, "notes": ["The crystal is taken as perfectly ordered, and any mixing of its elements on one kind of site, as in a solid solution, would usually lower the conductivity, and greatly if their masses differ widely.", "The conductivity is a mean over directions, for the perfect lattice as it is at 0 K, whether or not that survives to this temperature.", "The force constants were fitted to the forces in 118 randomly displaced supercells, with Born charges found by perturbation theory in our DFT code with r²SCAN.", "The strongest bonds set the cubic forces' share, which says little of a loosely held atom.", "The carriers' medians are weighted by the heat that each mode carries, and that of the free path needn't be the product of the other two. These medians follow whichever modes still carry the heat, so more scattering can raise them.", "The carriers' speed along a direction is only its part that way, and the figures that name no direction are of the mean.", "Branches are counted from the lowest at each wavevector.", "The phonons' mesh has 750 wavevectors, and a listed mode's share of the heat is that of all its equivalent wavevectors together. The modes nearest Γ also stand for the longer waves that the mesh misses, so their shares, and those of the lowest frequencies, depend on the mesh.", "Tunnelling between branches is in the conductivity, and is left out of the shares of the heat and of the medians.", "The 4f levels of Dy, which scatter phonons and hold heat in a real crystal, are left out.", "Wavevectors q are in the reciprocal axes of the conventional cell.", "Our tests of these vibrations against measurement had no crystal with a partly filled 4f shell in the core.", "The remaining notes are on the crystal's structure and ground state.", "Dy is calculated as trivalent, with its 4f electrons held in the core, so their moment and levels are left out. Its PAW file is pslibrary's, regenerated with an added f projector that was set by agreement with VASP.", "The gap in r²SCAN is usually too narrow, but the 4f levels that are left out, above all Pr's and Tb's, can really lie inside a wide gap, and make the real one narrower still."], "caution": "Some of these results are doubtful; see the notes after them.", "values": {"conductivity_W_per_m_K": 2.1, "conductivity_by_axis_W_per_m_K": {"a": 2.2, "b": 3.1, "c": 1.4}, "principal_conductivities_W_per_m_K": [1.2, 2.2, 3.1], "isotopically_pure_conductivity_W_per_m_K": 2.2, "conductivity_in_100_nm_grains_W_per_m_K": 1.9, "conductivity_by_axis_within_one_100_nm_grain_W_per_m_K": {"a": 1.9, "b": 2.8, "c": 1.1}, "frequency_below_which_heat_is_carried_in_100_nm_grains_cm-1": {"50%": 70, "90%": 405}, "percent_of_heat_by_the_lowest_three_branches_in_100_nm_grains": 59, "lattice_thermal_diffusivity_mm2_per_s": 0.82, "isochoric_heat_capacity_MJ_per_m3_K": 2.61, "heat_carriers": {"median_free_path_nm": 8.3, "median_speed_km_per_s": 2.6, "median_lifetime_ps": 3.2, "percent_of_heat_capacity_that_carries_half_the_heat": 1.1}, "heat_carriers_along_the_best_direction": {"median_speed_km_per_s": 2.2, "median_lifetime_ps": 2.2, "percent_of_heat_capacity_that_carries_half_the_heat": 1.4}, "heat_carriers_along_the_worst_direction": {"median_speed_km_per_s": 1.7, "median_lifetime_ps": 5.4, "percent_of_heat_capacity_that_carries_half_the_heat": 0.24}, "frequency_below_which_heat_is_carried_cm-1": {"50%": 59, "90%": 361}, "percent_of_heat_by_frequency_cm-1": {"0 to 100": 70, "100 to 200": 13, "200 to 300": 5, "300 to 400": 4, "400 to 500": 3, "500 to 600": 3, "over 600": 3}, "percent_of_heat_by_branch": {"1": 19, "2": 27, "3": 19, "4": 3, "5": 4, "6": 1, "7 to 36": 26}, "modes_that_carry_the_most_heat": [{"branch": 2, "at": "q = (0, 1/15, 0)", "equivalent_wavevectors": 2, "frequency_cm-1": 16, "speed_km_per_s": 2.9, "lifetime_ps": 70, "percent_of_heat": 3.4}, {"branch": 3, "at": "q = (1/5, 0, 0)", "equivalent_wavevectors": 2, "frequency_cm-1": 37, "speed_km_per_s": 5.1, "lifetime_ps": 14, "percent_of_heat": 2.8}, {"branch": 3, "at": "q = (1/5, 0, −1/5)", "equivalent_wavevectors": 2, "frequency_cm-1": 51, "speed_km_per_s": 5.7, "lifetime_ps": 10, "percent_of_heat": 2.6}, {"branch": 2, "at": "q = (1/5, 1/15, 0)", "equivalent_wavevectors": 4, "frequency_cm-1": 28, "speed_km_per_s": 3.3, "lifetime_ps": 14, "percent_of_heat": 1.9}, {"branch": 3, "at": "q = (1/5, 1/15, 0)", "equivalent_wavevectors": 4, "frequency_cm-1": 50, "speed_km_per_s": 5.0, "lifetime_ps": 6.0, "percent_of_heat": 1.9}, {"branch": 1, "at": "q = (1/5, 0, 0)", "equivalent_wavevectors": 2, "frequency_cm-1": 19, "speed_km_per_s": 2.6, "lifetime_ps": 34, "percent_of_heat": 1.8}, {"branch": 1, "at": "q = (0, 0, 1/5)", "equivalent_wavevectors": 2, "frequency_cm-1": 18, "speed_km_per_s": 2.4, "lifetime_ps": 33, "percent_of_heat": 1.4}, {"branch": 3, "at": "q = (0, 0, 1/5)", "equivalent_wavevectors": 2, "frequency_cm-1": 34, "speed_km_per_s": 4.6, "lifetime_ps": 8.9, "percent_of_heat": 1.4}], "heat_capacity_weighted_anharmonic_linewidth_percent_of_frequency": 6.4, "cubic_forces_at_classical_thermal_displacements_percent_of_harmonic": 21, "four_phonon_percent_of_heat_carrying_phonons_scattering": 12, "tunnelling_percent_of_conductivity": 26}, "structure": {"cell": {"a": 9.758, "b": 3.886, "c": 9.818, "beta": 106.74}, "sites": [["Dy", "4i", 0.222, 0, 0.2043], ["Ti", "4i", 0.3811, 0, 0.57], ["O", "4i", 0.1684, 0, 0.4351], ["O", "4i", 0.3502, 0, 0.7483], ["O", "4i", 0.4222, 0, 0.3757], ["Cl", "4i", 0.113, 0, 0.9041]], "relaxed_in": "r²SCAN", "starting_structure": "a calculated one from the Materials Project"}, "ground_state": {"method": "r²SCAN", "program": "our DFT code", "energy_above_hull_meV_per_atom": 0, "magnetic_order_without_4f_moments": "none"}, "notes_on_the_results": {"notes": ["The direction of the lowest principal value lies 9° from the normal to a and b.", "The conductivity would be 12% higher without four-phonon scattering, and 1% lower in the relaxation-time approximation.", "Our own correction for the longest sound waves, which phono3py's mesh samples poorly, gives 10% of the conductivity.", "The grains' walls are taken to scatter every phonon. The conductivity in grains includes 0.55 W/(m K) of tunnelling, which was calculated again with the walls' scattering added to the modes' widths. The values by axis within one grain include tunnelling.", "Tunnelling isn't calculated again for the mean values without four-phonon scattering and with one isotope of each element, but is held at 0.55 W/(m K).", "By the fitted force constants, the lowest optical mode at Γ is 84 cm⁻¹, moving the atoms mostly along b, with 83% of its kinetic energy on Dy; and the lowest mode of the waves that double the cell, at q = (0, 0, 1/2), is 33 cm⁻¹, moving the atoms mostly along b, with 60% of its kinetic energy on Dy, 19% on Ti and 17% on O. Under 40 cm⁻¹ the fit can be off by tens of cm⁻¹, and can hide a weak instability. A mode can be low because its atoms are heavy, so these shares needn't show which atom is held most loosely.", "At 600 K its phonons are strongly damped. Heat then also shifts their frequencies, which is left out, and can change the value by a third or more.", "A separate calculation of its harmonic spectrum, by frozen waves, found no imaginary mode at its own wavevectors."]}, "run_times": {"this_property": ["Drawing of randomly displaced supercells: 2 s on 4 vCPUs (Intel Xeon).", "Our DFT code, r²SCAN single point, 66 runs: from 9 s (48 atoms, 2×2×2 k-mesh) to 18 s (60 atoms, 8 k-points) on 16 vCPUs, summing to 14 min.", "Our DFT code, r²SCAN single point, 56 runs: from 15 s to 33 s (both of those: 36 atoms, 12 k-points) on 4 vCPUs (AMD EPYC), summing to 22 min.", "Our DFT code, r²SCAN DFPT permittivity and Born charges with their ground state (12 atoms, 48 k-points, 192-point k-mesh for the field's response in a reduced basis, 320-point k-mesh for the sum of the electric susceptibility): 1.9 min on 16 vCPUs (AMD EPYC).", "phono3py and FourPhonon, phonon Boltzmann transport with three-phonon scattering and randomly sampled four-phonon processes, after a fit of force constants to given forces (12 atoms, 750 three-phonon q-points): 5.9 min on 16 vCPUs (AMD EPYC).", "Together these used 7.2 vCPU-hours."]}}